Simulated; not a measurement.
{"formula": "CaCuScSeS2", "space_group": "Cmcm", "property": "dielectric response", "method": {"name": "r²SCAN perturbation theory, at 0 K", "program": "dft", "known_error": "In our tests against measurements, in r²SCAN, electronic permittivities over 5, in transition metals' compounds, were typically 16% too high (12 crystals), and static ones under 20 in those compounds were 13% off (10, mostly measured at room temperature)."}, "notes": ["In our tests on crystals that have gaps under 1.5 eV and no Pb or Bi, the electronic permittivity was up to 40% off.", "Our six compounds of Cu had electronic permittivities 15 to 38% too high.", "The indices and the reflectance, at normal incidence, hold well below the gap and above the vibrations, and the polarisability is by Clausius and Mossotti's relation. A single permittivity is a mean over directions, and the single index and the reflectance follow from the mean electronic permittivity. The principal indices are listed lowest first, and the birefringence is their spread.", "Tensors have x along a and y in the plane of a and b, and a Born tensor is that of the atom at its site's listed position, with a row for each direction of the field.", "The listed frequencies are harmonic, at Γ and transverse, with each degenerate set given once. Stability away from Γ wasn't calculated.", "The remaining notes are on the crystal's structure and ground state.", "r²SCAN puts Cu's and Ag's filled d levels too high, so such a compound's gap is typically 0.6 to 1.1 eV too narrow, and can close."], "caution": "Some of these results are doubtful; see the notes after them.", "structure": {"cell": {"a": 3.777, "b": 12.76, "c": 10.043}, "sites": [["Ca", "4c", 0, 0.2313, 0.25], ["Cu", "4c", 0, 0.5256, 0.25], ["Sc", "4a", 0, 0, 0], ["Se", "4c", 0, 0.9073, 0.25], ["S", "8f", 0, 0.3691, 0.5677]], "relaxed_in": "r²SCAN", "starting_structure": "a calculated one from the Open Quantum Materials Database"}, "values": {"static_permittivity": 19.7, "electronic_permittivity": 7.32, "ionic_permittivity": 12.4, "refractive_index": 2.71, "principal_refractive_indices": [2.501, 2.769, 2.834], "birefringence": 0.333, "reflectance_below_the_gap": 0.212, "electronic_polarisability_Å3_per_formula_unit": 19.6, "static_permittivity_tensor": [[20.1, 0, 0], [0, 13.6, 0], [0, 0, 25.5]], "electronic_permittivity_tensor": [[7.67, 0, 0], [0, 6.25, 0], [0, 0, 8.03]], "born_charges_e": [{"site": "Ca", "mean": 2.87, "tensor": [[2.73, 0, 0], [0, 3.56, 0], [0, 0, 2.33]]}, {"site": "Cu", "mean": 0.19, "tensor": [[0.26, 0, 0], [0, 0.34, 0], [0, 0, -0.02]]}, {"site": "Sc", "mean": 3.89, "tensor": [[4.71, 0, 0], [0, 2.12, 0], [0, 0.17, 4.85]]}, {"site": "Se", "mean": -2.22, "tensor": [[-1.79, 0, 0], [0, -1.9, 0], [0, 0, -2.98]]}, {"site": "S", "mean": -2.37, "tensor": [[-2.95, 0, 0], [0, -2.06, 0.35], [0, 0.57, -2.09]]}], "infrared_active_frequencies_cm-1": [62, 95, 113, 137, 150, 151, 173, 185, 194, 194, 205, 217, 256, 292, 304, 320], "permittivity_that_each_adds": [1.07, 0.07, 0.01, 0.17, 3.09, 0.0, 1.05, 1.86, 0.15, 0.04, 3.93, 0.12, 0.6, 0.0, 0.14, 0.13], "other_optical_frequencies_cm-1": [68, 77, 94, 97, 127, 137, 147, 168, 192, 194, 198, 199, 210, 260, 279, 295, 298], "highest_polar_longitudinal_frequency_cm-1": 346}, "ground_state": {"method": "r²SCAN", "program": "dft", "energy_above_hull_meV_per_atom": 33, "magnetic_order": "none"}, "notes_on_the_results": {"notes": ["The k-mesh may be coarse for the vibrations. It wasn't refined further, since a small error in their forces would change the static permittivity by under 4%.", "The least direct gap is only 1.09 eV in r²SCAN, whose gaps are usually too narrow, so the electronic permittivity and the figures that grow with it may be too large. In our tests r²SCAN's ε∞ was 7% above measurement in GaAs, but 29% in Cu₂O, whose band edge has d states.", "Of the 12.4 that the ions add to the mean permittivity, 3.93 comes from the vibration at 205 cm⁻¹ (kinetic energy 53% S, 35% Sc and 12% Ca), 3.09 from that at 150 cm⁻¹ (33% Sc, 30% S and 30% Ca) and 1.86 from that at 185 cm⁻¹ (71% Ca and 24% S). The lowest vibration that adds 0.1 or more is at 62 cm⁻¹ (48% Ca, 21% Sc and 18% S), and adds 1.07. The polar vibrations' mean frequency, weighted by what each adds and taken over inverse squares, is 139 cm⁻¹.", "The lowest optical vibration's kinetic energy is 48% Ca, 21% Sc and 18% S, and the highest one's 50% S and 49% Sc.", "The structure's symmetry forbids piezoelectricity."]}, "run_times": {"this_property": ["r²SCAN DFPT Γ-point phonons, permittivity and Born charges with their ground state (12 atoms, 96 k-points, further k-points of its own for the field's response): 40 s on 16 vCPUs (AMD EPYC)."]}}